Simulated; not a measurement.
{"what": "Modifying a surface, as before an etch: OH replaced by F, on hydroxylated α-Al₂O₃(0001), with 15.3 bridging OH per nm²", "coverage": "7 exchanges in the cell, which is 5.1 per nm², or 1 for each (1×1) cell of the unreconstructed face", "series": "The coverage changes, through 1, 7, 14 and 21 in the cell.", "method": "Plane-wave PAW DFT in our DFT code, with a smooth cutoff centred on 570 eV, a Γ-centred 2×2 mesh, a dipole correction, and Gaussian smearing of 0.02 eV, extrapolated to zero. Slabs and gases were relaxed in r²SCAN+rVV10. RPBE, rev-vdW-DF2 and HSE06 are single points on the r²SCAN+rVV10 structures and lattice, and of those only rev-vdW-DF2 has dispersion. The cell keeps the untreated lattice, so a modified layer can be strained. Energies have no zero-point, thermal or spin–orbit terms, and none is a barrier. Each slab's energy had a search for lower electronic states, spin-polarised ones included (a lighter one in HSE06). Each gas is the lowest of a few shapes, in each functional's own lowest spin, which needn't be the measured ground state.", "starting_surface": "Al₄₉H₂₁O₈₄, over 137.0 Å². The slab was cut from the bulk crystal, with 4 Al–O₃–Al layers, of which the lowest is held. Each outer Al was replaced by three H. Its back is bare and relaxed.", "search": "Basin hopping with short anneals, on the learned potentials PET-MAD-XS and PET-MAD-S (1.6), which have no spin, tried 15,756 structures, with the added atoms on the surface, in its bonds and beneath it. The lowest structures with other added elements were also tried here, first on a learned potential. The surface's own atoms could move, but none was added or lost beyond the exchange, which fixes only the net composition. A structure didn't count if a molecule had come off (but for a hydride that hydrogen bonds hold), if two like added atoms had bonded, if one lay among the held atoms, or if it stood over 6 Å above the starting top. DFT calculated 16 of them and relaxed 13, with PET-MAD-S choosing the optimiser's steps. The lowest in this cell needn't be the real surface's form, nor one that it can reach.", "known_errors": "This surface's values haven't been checked against measurements. On elemental metals, r²SCAN+rVV10 overbound 14 measured adatoms by a mean 12% of their bonds (0.41 eV), and RPBE erred by 5%. Against nine measured enthalpies of reactions among main-group gases, the bare electronic energies were off by a mean 2% (0.16 eV) in r²SCAN+rVV10, 8% in RPBE, 5% in rev-vdW-DF2 and 2% in HSE06. Against four of tungsten's fluorides, which also lack spin–orbit coupling, r²SCAN+rVV10 overbound by a mean 7% (0.9 eV). Removal energies haven't been checked against measurements, and aren't etch rates. They can jump by several eV between coverages, with how well the hole heals. Of about 1,600 whose remaining atoms another calculation also reached, a fifth were over 10% lower with the rest in its lowest known form. RPBE's removal energies can be far below the others'. In one test each on Si, TiN and HfO₂, relaxing the slabs in RPBE at its own volume raised them by 1, 5 and 19% (up to 0.65 eV), which closed under a fifth of that difference. A second search, twice as hard and from another seed, ended over 0.05 eV a cell above or below the first in 3 of 78 plain overlayers, and in 33 of 76 rebuilt layers. Those 33 differed by a median 3% of the mean reaction energy (0.04 eV), and four by over 10%. On the same structures and one k-point, VASP differed from our DFT code by a mean 0.7% in both 173 reaction energies (0.01 eV) and 100 removal energies (0.03 eV).", "lowest_structure_in_r²SCAN+rVV10": "The added atoms lie on the surface, and break none of its back bonds.", "reaction_energies_eV (negative is downhill)": [{"reaction": "OH(surface) + HF(g) → F(surface) + H₂O(g)", "mean_from_the_starting_surface": {"r²SCAN+rVV10": -0.7, "RPBE": -0.79, "rev-vdW-DF2": -0.66, "HSE06": -0.72}, "methods_on_its_sign": "they agree", "mean_from_1_to_7_in_the_cell": {"r²SCAN+rVV10": -0.69, "RPBE": -0.78, "rev-vdW-DF2": -0.65, "HSE06": -0.71}}, {"reaction": "OH(surface) + 1/2 F₂(g) → F(surface) + 1/2 O₂(g) + 1/2 H₂(g)", "mean_from_the_starting_surface": {"r²SCAN+rVV10": -1.03, "RPBE": -1.13, "rev-vdW-DF2": -0.94, "HSE06": -1.01}, "methods_on_its_sign": "they agree"}], "taking_off_an_atom": {"about": "The energy to take one atom of the surface into the gas, alone or with ligands from within 5 Å. PET-MAD-S ranked up to 12 unlike atoms that have enough within that reach, mostly with only their own and the nearest others, and DFT relaxed what the easiest of those left behind. That had no further search, so each value is an upper bound on its reaction's energy in this cell. A lone atom was taken from a modified site. Bonds and moves are net changes, since a like atom can drop into the hole. Only these products were tried.", "from_this_surface": [{"leaves_as": "AlF₃(g)", "its_unpaired_electrons_in_r²SCAN+rVV10": 0, "energy_eV": {"r²SCAN+rVV10": 5.45, "RPBE": 2.85, "rev-vdW-DF2": 4.61, "HSE06": 4.34}, "methods_on_the_sign": "they agree", "bonds_cut": {"Al–O": 5, "Al–F": 5}, "net_bonds_gained_by_the_rest": {"Al–O": 2}, "its_ligands": "It had 1 of its 3 ligands, and took 2 from other atoms.", "atoms_tried": 2, "largest_move_of_the_rest_Å": 2.52}]}, "the_modified_layer": {"about": "All in r²SCAN+rVV10, as means over each group. For the surface's own atoms, two numbers are the values before and after the modification. Bonds are judged by distance. A back bond joins two of the starting surface's atoms, other than H and terminal groups, and counts as broken once it's 25% longer or another atom has gone into it. ICOHP (more negative for a stronger covalent bond, and not a bond energy) and the bond order ICOBI come from our DFT code's own, still provisional projection, and compare only between bonds of the same elements. Bader's charges are left out where their basins are in doubt. Löwdin's depend on the projection, and show only trends.", "added_atoms": [{"atoms": "7 F, bonded to 2 Al", "height_over_those_Å": 0.99, "Bader_charge_e": -0.91, "Löwdin_charge_e": -0.48, "F–Al": {"length_Å": 1.843, "range_Å": [1.79, 1.9], "ICOHP_eV": -4.92, "ICOBI": 0.34}}], "lowest_and_highest_added_atom_over_the_starting_top_Å": [-0.94, -0.94], "mean_distance_to_the_nearest_like_added_atom_Å": {"F": 4.75}, "the_surface's_atoms": [{"atoms": "14 Al, bonded to 1 F of the added atoms", "rise_Å": 0.0, "Bader_charge_e": [2.6, 2.61], "change_of_Löwdin_charge_e": 0.03, "back_bonds_an_atom": {"before": 6.0, "kept": 5.0, "lost_in_the_exchange": 1.0}, "kept_back_bonds": {"to": "O", "length_Å": [1.896, 1.887], "ICOHP_eV": [-4.79, -4.86], "ICOBI": [0.399, 0.405]}}], "broken_back_bonds_in_the_cell": 0}, "levels_eV": {"about": "The edges are the highest filled and lowest empty levels on the mesh, from the vacuum over the top face. The whole slab's are often states of its untreated back, so the upper half's take only levels with a third or more of their weight above about the starting slab's middle, and can jump by 1 eV or more as a level crosses that share. They are a thin slab's, which may be surface states, and aren't the bulk's ionisation energy or electron affinity.", "edges": {"r²SCAN+rVV10": {"before": {"whole_slab": [-5.57, -0.57], "upper_half": [-5.71, -0.57]}, "after": {"whole_slab": [-6.72, -1.25], "upper_half": [-6.87, -0.51]}}, "HSE06": {"before": {"whole_slab": [-6.32, -0.63], "upper_half": [-6.5, -0.63]}, "after": {"whole_slab": [-7.53, -1.23], "upper_half": [-7.7, -0.6]}}}, "rise_of_the_vacuum_level_over_the_held_atoms'_potential": {"r²SCAN+rVV10": 1.15, "RPBE": 1.1, "rev-vdW-DF2": 1.1, "HSE06": 1.2}}, "other_structures": {"others_that_r²SCAN+rVV10_relaxed_to_within_0.01_to_0.2_eV_a_cell": 5, "some_with_other_sites_or_bonds (which needn't be the next lowest)": [{"r²SCAN+rVV10_energy_above_this_one_eV_a_cell": 1.82, "added_atoms": "5 F bonded to 2 Al; 2 F bonded to 1 Al. Broken bonds of the surface's own: 1. New ones: 3."}]}, "structure": {"about": "Relaxed in r²SCAN+rVV10, in Cartesian Å, and without its 70 deepest atoms.", "cell": [[12.576, 0.0, 0.0], [-6.288, 10.891, 0.0], [0.0, 0.0, 27.0]], "added": ["F 0.63 4.26 8.54", "F 4.22 7.37 8.54", "F -0.27 8.92 8.54", "F 5.12 2.70 8.54", "F 9.61 1.14 8.54", "F 8.71 5.81 8.54", "F -4.76 10.48 8.54"], "others": ["H 6.45 7.75 9.48", "H -0.74 1.53 9.48", "H -2.53 10.86 9.47", "H 1.96 9.31 9.47", "H -1.63 6.20 9.47", "H 2.86 4.64 9.47", "H 7.35 3.08 9.47", "H 9.66 3.78 8.73", "H 1.58 2.22 8.73", "H 4.27 10.00 8.73", "H 6.07 0.67 8.73", "H 5.17 5.34 8.73", "H -3.81 8.45 8.73", "H 0.68 6.89 8.73", "O -1.99 3.51 8.61", "O 2.50 1.95 8.61", "O 6.09 5.06 8.61", "O 5.19 9.73 8.61", "O 1.60 6.62 8.61", "O 6.99 0.39 8.61", "O -2.89 8.17 8.61", "O 6.79 7.75 8.58", "O -0.39 1.52 8.58", "O -2.19 10.86 8.58", "O 2.30 9.30 8.58", "O 7.69 3.08 8.58", "O 3.20 4.64 8.58", "O -1.29 6.19 8.58", "Al -0.91 4.65 7.72", "Al 3.58 3.09 7.72", "Al 8.07 1.53 7.72", "Al 6.27 10.87 7.72", "Al -1.81 9.31 7.72", "Al 2.68 7.76 7.72", "Al 7.17 6.20 7.72", "Al 10.79 2.08 7.38", "Al 2.70 0.53 7.38", "Al 1.81 5.19 7.38", "Al 0.91 9.86 7.38", "Al 5.40 8.31 7.38", "Al -2.68 6.75 7.38", "Al 6.30 3.64 7.38", "O 1.10 0.96 6.47", "O 0.21 5.62 6.47", "O -0.69 10.29 6.47", "O 3.80 8.74 6.47", "O 9.19 2.51 6.47", "O 4.70 4.07 6.47", "O 8.29 7.18 6.47", "O 1.30 8.26 6.46", "O 11.18 0.48 6.46", "O -3.19 9.82 6.46", "O 2.20 3.60 6.46", "O 6.69 2.04 6.46", "O 5.79 6.71 6.46", "O -2.29 5.15 6.46", "O -0.62 3.23 6.46", "O 7.47 4.78 6.46", "O 3.87 1.67 6.46", "O 8.37 0.11 6.46", "O 6.57 9.45 6.46", "O -1.52 7.89 6.46", "O 2.98 6.34 6.46", "Al 0.90 2.59 5.61", "Al 5.39 1.04 5.61", "Al 4.49 5.70 5.61", "Al 8.98 4.15 5.61", "Al -4.49 8.81 5.61", "Al 0.00 7.26 5.61", "Al 3.59 10.37 5.61"]}, "run_times": ["r²SCAN+rVV10 relaxation of the starting surface in our DFT code, with other functionals' single points (154 atoms): 401 s on 16 vCPUs (AMD EPYC).", "r²SCAN+rVV10 relaxations of a gas in our DFT code, with other functionals' single points, 6 runs (2 to 4 atoms): 29 to 1,851 s each on 8 vCPUs (AMD EPYC).", "r²SCAN+rVV10 relaxations with the treatment undone, in our DFT code (154 atoms): 329 s on 16 vCPUs (AMD EPYC).", "HSE06 single points in our DFT code, from r²SCAN+rVV10's states (154 atoms): 37 s on one H100.", "basin hopping on the learned potentials PET-MAD-XS and PET-MAD-S (1.6), 2 runs (147 atoms): 4,061 to 4,581 s each on 16 vCPUs (AMD EPYC, Intel Xeon).", "r²SCAN+rVV10 relaxations of a coverage's candidates in our DFT code, with other functionals' single points (147 atoms): 1,690 s on 16 vCPUs (AMD EPYC).", "relaxations with a learned potential, and not DFT, 2 runs (147 atoms): 2 s each on one shared H100.", "r²SCAN+rVV10 relaxations of the surfaces that products leave behind, in our DFT code, with other functionals' single points (143 atoms): 734 s on 16 vCPUs (AMD EPYC).", "HSE06 single points in our DFT code, from r²SCAN+rVV10's states (147 atoms): 47 s on one H200."]}